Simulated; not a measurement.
{"property": "capture of carriers at a defect's level", "host": "wurtzite GaN", "formula": "GaN", "space_group": "P6_3mc", "defect": "B on a site of Ga next to a vacancy of Ga", "symbol": "B_Ga–v_Ga", "level": "(-2/-3)", "series": ["Capture at the levels of B_Ga–v_Ga in wurtzite GaN", "Capture at the (-2/-3) level of B_Ga in wurtzite GaN, alone and with a neighbouring defect", "Capture at the (-2/-3) level of v_Ga in wurtzite GaN, alone and with a neighbouring defect"], "method": "Every value is calculated by DFT, and not measured, in our plane-wave PAW DFT code. Each is under its method's name: the screened hybrid HSE06; DD-r²SCAN, which is r²SCAN with a share of 1/ε∞ = 0.184 of unscreened exact exchange; the middle-range hybrid HISS; or plain r²SCAN, whose gap is too narrow. The cell has 156 sites, on r²SCAN's lattice, with one mean-value k-point and smooth cutoffs centred on 480 eV (HSE06 and HISS) and 510 eV (DD-r²SCAN and r²SCAN). Each charge's start came from a search of many sites, shapes and spins in r²SCAN and HSE06, on an earlier build. HSE06 relaxed those starts. To find two states that a downhill path joins, one charge's structure is then given the other charge and relaxed. Each method relaxed both states at those spins, and followed each along the line through the minima, with closed shells kept unpolarised. Lower electronic states were searched for at both minima's structures, and not at the other points. The points take a looser SCF tolerance than the default, which moved a test's energy by under 0.2 meV. Where the carrier leaves its orbital on the defect, the difference of the two curves is extended as a straight line. Levels have Kumagai and Oba's correction (Phys. Rev. B 89, 195205), and count from that method's own band edges. The ions beyond the cell are added, as a second vibration that a point charge displaces, to the relaxation energies, Huang–Rhys factors, light, barriers and cross-sections. Cross-sections follow Alkauskas, Yan and Van de Walle (Phys. Rev. B 90, 075202), on each method's anharmonic curves. All take HSE06's electron–phonon coupling with the bands within 26 meV of the edge, uncorrected for the cell's charge, and a point charge's Sommerfeld factor at HSE06's harmonic mean mass. That analysis is by our own code. There is no spin–orbit coupling, dispersion term, vibrational entropy or narrowing of the gap by vibrations.", "lab_check": {"result": "This kind missed most of the marks that were set before it was compared with measurements. Only its levels passed. The figures are HSE06's, mostly for Si, Ge and GaN, and no gate oxide or silicon nitride was checked.", "levels": "Passed in HSE06 and DD-r²SCAN, and missed in the other two. 55 of 57 were found, and missed by 0.13 eV on average (10% of the gap), and by up to 0.67. DD-r²SCAN's missed by 0.13, HISS's by 0.18 and r²SCAN's by 0.28. Differences within a host missed by 0.14 eV, which is 90% of their mean size, though those over 0.2 eV had the right sign in 93% of pairs. The only three in oxides (Ga₂O₃ and ZnO) were all about 0.4 eV too shallow (34 to 71% of their depth). HSE06's gaps of GaN and AlN are 8% too narrow, and the other hybrids' 5 to 16% too wide. Oxides' gaps may be further off.", "relaxation_energies": "Missed. 20 were too large by 0.17 eV on average (53% of the measured mean), as an offset and not a factor, and the other hybrids' were larger still. In GaN about 0.07 eV of that comes from how the measured ones are defined. Changes within a host were good to 28%, and those over 0.1 eV had the right sign in 96% of pairs. Ten phonon energies were 37% too low, largely as they leave out the ions beyond the cell.", "light": "Missed. All 16 energies were too low, by 0.45 eV on average (17%; DD-r²SCAN's missed by 12% and HISS's by 11%) and by up to 1.3 in ZnO, though changes over 0.2 eV within a host all had the right sign. Ten widths in GaN were within 11% on average, but their order was unreliable.", "cross_sections": "Missed badly. 30 of 44 got a value. The 16 that release under three times their relaxation energy were off by a median factor of 10, and by up to 10⁵. The other 14 were off by a median factor of about 6,000, and by up to 10¹⁰ or more, nearly all too low, as were all 7 at attractive centres.", "barriers": "Missed. The cross-sections' own had a value for only 11, which missed by 0.02 eV on average, or as much as their size. Of the 16 classical barriers on the curves, 8 were under 0.1 eV, and the rest were 0.12 to 2.3 eV. So a high barrier or a small cross-section here doesn't show that the real capture is slow."}, "known_error": "A random sample, of 69 levels of 25 defects, was repeated in HSE06 in a cell about twice as large, at one k-point. In gaps over 2 eV the levels moved by 0.3% of the gap on average, the relaxation energies by 1.5% of their mean and the barriers by 5% of theirs. In narrower gaps those were 1.3%, 7% and 27%, the last mostly in a few cases. Cross-sections typically moved under twofold, but at worst by over 10⁵ (in Ge). By the later, fuller set of those repeats, about one in nine distances between the minima, and one in seven Huang–Rhys factors, moved by 10% or more. Searching 26 crossings in all coordinates changed their barriers by about 20% of their mean, and lowered 5 by over 0.1 eV. In a small cell, VASP's HSE06 repeated 172 sums of the two relaxation energies to 0.3% of their mean in the wider gaps, and to 0.5% in the narrower. In one more it ended in another electronic state, and was 55% higher. A barrier that rests on an extended curve is rough. Searching 61 defects again, with three times the random moves, found a lower state at 7 of their 183 stable charges (4%).", "definitions": "Q is the mass-weighted distance along the straight line from the higher charge's minimum (x = 0) to the lower's (x = 1). A charge's relaxation energy is its energy at the other's structure above its own minimum. Its phonon energy is from the cell's curvature along Q about that minimum, and its Huang–Rhys factor counts the phonons in its relaxation. A barrier on the curves is the least classical energy at which the two states meet, with the carrier at its band's edge. Tunnelling or a crossing off the line can make a real activation energy far lower, and a repulsive centre's field adds to it. Marcus's is (released − λ)²/4λ, for the mean relaxation energy λ, where the two are within twofold. A capture is inverted if it releases more than the final charge's relaxation energy. Light's energies are vertical ones, between the level and that band's edge. They're given where they lie in the gap and both charges keep the carrier on the defect, and don't show that it glows. A width is at half height, for a Gaussian. It takes one vibration along the line for all those in the cell, and so is narrower than they would give wherever soft and stiff ones both take part. A cross-section is for direct capture by many phonons alone, into one final structure, and is the coefficient over √(3kT/m), with the density-of-states mass. It leaves out capture through excited or hydrogen-like states, other vibrations, Auger capture and light, so a real one can be far larger. The carrier is taken to be in its band, though many oxides trap holes by themselves. A host's atom between the sites, with an empty site beside it, has sometimes just swung aside by about 1 Å, with its bonds whole. A small v is a vacancy.", "notes_with_values_in_HSE06_unless_they_name_another_method": ["Some of these results are doubtful; see the notes after them."], "band_gap_eV": {"HSE06": 3.21, "DD-r²SCAN": 3.69, "HISS": 4.06, "r²SCAN": 2.36}, "level_above_valence_band_eV": {"HSE06": 2.29, "DD-r²SCAN": 2.58, "HISS": 2.74, "r²SCAN": 1.78}, "distance_between_the_minima_u½Å": {"HSE06": 1.55, "DD-r²SCAN": 1.56, "HISS": 1.61, "r²SCAN": 1.39}, "longest_move_of_an_atom_Å": {"HSE06": 0.11, "DD-r²SCAN": 0.12, "HISS": 0.12, "r²SCAN": 0.1}, "part_of_each_relaxation_energy_from_ions_beyond_the_cell_eV": 0.14, "states": [{"charge": -2, "net_spin_μB": 1, "structure_in_HSE06": "One B lies on a 4-fold site of Ga, with 4 N at 1.60 to 1.66 Å. A 4-fold site of Ga is empty, 3.27 Å from the B.", "relaxation_energy_eV": {"HSE06": 0.62, "DD-r²SCAN": 0.7, "HISS": 0.8, "r²SCAN": 0.36}, "phonon_energy_meV": {"HSE06": 43, "DD-r²SCAN": 44, "HISS": 45, "r²SCAN": 40}, "Huang_Rhys_factor": {"HSE06": 13.0, "DD-r²SCAN": 14.0, "HISS": 16.0, "r²SCAN": 6.9}}, {"charge": -3, "net_spin_μB": 0, "structure_in_HSE06": "One B lies on a 4-fold site of Ga, with 4 N at 1.51 to 1.72 Å. A 4-fold site of Ga is empty, 3.20 Å from the B.", "relaxation_energy_eV": {"HSE06": 0.74, "DD-r²SCAN": 0.77, "HISS": 0.83, "r²SCAN": 0.62}, "phonon_energy_meV": {"HSE06": 47, "DD-r²SCAN": 48, "HISS": 49, "r²SCAN": 47}, "Huang_Rhys_factor": {"HSE06": 14.0, "DD-r²SCAN": 15.0, "HISS": 16.0, "r²SCAN": 12.0}}], "electron_capture": {"reaction": "B_Ga–v_Ga(-2) + e⁻ → B_Ga–v_Ga(-3)", "centre": "repulsive", "energy_released_eV": {"HSE06": 0.92, "DD-r²SCAN": 1.11, "HISS": 1.32, "r²SCAN": 0.59}, "barrier_on_the_curves_eV": {"HSE06": 0.01, "DD-r²SCAN": 0.04, "HISS": 0.07, "r²SCAN": 0.0}, "Marcus's_barrier_eV": {"HSE06": 0.02, "DD-r²SCAN": 0.05, "HISS": 0.08, "r²SCAN": 0.01}, "emitted_light_eV": {"HSE06": 0.19, "DD-r²SCAN": 0.34, "HISS": 0.49}, "absorbed_light_that_frees_the_carrier_eV": {"HSE06": 1.54, "DD-r²SCAN": 1.81, "HISS": 2.12, "r²SCAN": 0.95}, "no_cross_section": "No usable electron–phonon coupling was obtained."}, "hole_capture": {"reaction": "B_Ga–v_Ga(-3) + h⁺ → B_Ga–v_Ga(-2)", "centre": "attractive", "energy_released_eV": {"HSE06": 2.29, "DD-r²SCAN": 2.58, "HISS": 2.74, "r²SCAN": 1.78}, "barrier_rests_on_an_extended_curve_in": "HSE06, DD-r²SCAN and HISS", "barrier_on_the_curves_eV": {"r²SCAN": "not found, as too few points count"}, "Marcus's_barrier_eV": {"HSE06": 0.96, "DD-r²SCAN": 1.16, "HISS": 1.13, "r²SCAN": 0.85}, "emitted_light_eV": {"HSE06": 1.67, "DD-r²SCAN": 1.88, "HISS": 1.94, "r²SCAN": 1.42}, "its_width_at_0_K_eV": {"DD-r²SCAN": 0.43, "HISS": 0.48, "r²SCAN": 0.29}, "absorbed_light_that_frees_the_carrier_eV": {"HSE06": 3.03, "DD-r²SCAN": 3.35, "HISS": 3.57}, "doubts_on_the_cross_section": "In HSE06 the capture releases over three times its relaxation energy, where one vibration gives far too little, and other routes usually take over. An attractive centre often captures much faster through its hydrogen-like states.", "direct_multiphonon_cross_section_at_300_K_cm²": {"HSE06": 1.3e-22, "DD-r²SCAN": "under 1e-24", "HISS": 4.5e-24}, "in_HSE06": {"coupling_eV_per_u½Å": 0.0084, "coupling_taken_at": "B_Ga–v_Ga(-2)", "Sommerfeld_factor_at_300_K": 35.0, "coefficient_at_300_K_cm³_per_s": 1.3e-15, "cross_section_cm²": {"150 K": 4.4e-23, "450 K": 8.4e-22}, "its_activation_energy_near_300_K_eV": 0.09}}, "agreement_between_methods": {"the_level_lies": {"in the gap's upper half": "HSE06, DD-r²SCAN, HISS and r²SCAN"}, "the_lower_barrier_on_the_curves_is": {"the electron's": "HSE06, DD-r²SCAN and HISS"}, "the_electron's_capture_is": {"inverted": "HSE06, DD-r²SCAN and HISS", "not inverted": "r²SCAN"}, "the_hole's_capture_is": {"inverted": "HSE06, DD-r²SCAN, HISS and r²SCAN"}, "range_of_λ_among_the_hybrids_as_percent_of_its_mean": 19}, "atoms_in_HSE06": {"orbital_that_takes_the_carrier": "By Löwdin's projections at x = 0.5 and one k-point, which can make like atoms differ, it has 69% on N1 (mostly p) and 6% on N3 (mostly p), and 2% on the half of the atoms that is furthest from the defect.", "bonds_and_near_distances_that_change_most_Å_from_-2_to_-3": ["Ga1–N1 1.999 → 1.897", "N1–Ga2 1.991 → 1.892", "N1–B1 1.596 → 1.510", "N5–N6 3.439 → 3.500", "N2–B1 1.642 → 1.702", "N4–B1 1.663 → 1.722", "N6–N7 3.467 → 3.515", "N3–B1 1.655 → 1.700", "N5–N7 3.455 → 3.492"], "shortest_distances_between_a_vacancy's_neighbours_Å": ["N–N 3.44 → 3.50 (3.18 in the perfect crystal)", "N–N 3.46 → 3.49 (3.18 in the perfect crystal)", "N–N 3.47 → 3.51 (3.18 in the perfect crystal)", "N–N 3.56 → 3.55 (3.18 in the perfect crystal)", "N–N 3.57 → 3.56 (3.18 in the perfect crystal)", "N–N 3.85 → 3.83 (3.18 in the perfect crystal)"], "columns": "atom | place at x = 0, in Å from the defect's middle | move to x = 1, in Å | moments at x = 0 and 1, in μB | Bader charges likewise", "nearest_atoms": ["B1 | -0.81 -1.42 0.00 | -0.03 0.09 -0.05 | 0.02 0.00 | 2.19 2.18", "N1 | -1.01 0.04 -0.62 | 0.04 0.04 0.02 | 0.75 0.00 | -1.34 -1.86", "N2 | 0.55 -2.14 -0.55 | 0.00 0.00 -0.02 | 0.00 0.00 | -1.79 -1.76", "N3 | -2.17 -2.17 -0.56 | -0.03 -0.04 0.00 | 0.06 0.00 | -1.76 -1.76", "N4 | -0.79 -1.37 1.67 | -0.01 0.01 0.01 | 0.00 0.00 | -1.78 -1.75", "N5 | 2.52 0.43 -0.70 | 0.04 0.00 -0.01 | 0.02 0.00 | -1.66 -1.66", "N6 | 0.80 1.42 2.12 | 0.01 0.01 0.05 | 0.01 0.00 | -1.66 -1.68", "N7 | 0.80 3.43 -0.70 | 0.01 0.02 0.00 | 0.01 0.00 | -1.67 -1.67", "Ga1 | -0.75 0.45 -2.56 | -0.01 -0.02 0.11 | 0.02 0.00 | 1.68 1.68", "Ga2 | -2.35 1.37 0.02 | 0.06 -0.06 -0.03 | 0.02 0.00 | 1.69 1.68"]}, "curves_in_HSE06": {"columns": "x | Q in u½Å | the cell's energy in eV above its own minimum, of B_Ga–v_Ga(-2) | of B_Ga–v_Ga(-3). Brackets mark a point that the curve leaves out, as one charge's electrons are changing their state there or before it, and a dash one that wasn't obtained.", "points": ["-2.30 | -3.58 | 2.583 | 5.376", "-1.66 | -2.58 | 1.388 | 3.713", "-1.07 | -1.67 | 0.592 | 2.357", "-0.51 | -0.80 | 0.138 | 1.309", "0.00 | 0.00 | 0.000 | 0.592", "0.25 | 0.39 | 0.033 | 0.339", "0.50 | 0.78 | 0.131 | 0.153", "0.75 | 1.16 | 0.293 | 0.039", "1.00 | 1.55 | (0.474) | 0.000", "1.48 | 2.29 | (0.670) | 0.148", "1.95 | 3.03 | (1.165) | 0.612", "2.42 | 3.76 | (1.995) | 1.412", "2.91 | 4.51 | (3.225) | 2.614"]}, "host_crystal": {"primitive_cell_Å": ["3.1839 0.0000 0.0000", "-1.5920 2.7574 0.0000", "0.0000 0.0000 5.1846"], "supercell_matrix": [[3, -1, 1], [-2, -3, 2], [1, -2, -2]], "nearest_image_Å": 12.6, "means_over_directions_in_r²SCAN": {"optical_permittivity": 5.43, "static_permittivity": 9.95, "mean_longitudinal_optical_phonon_meV": 91}, "masses_of_one_band_and_valley_in_HSE06": {"electron": {"density_of_states": 0.2, "harmonic_mean": 0.2}, "hole": {"density_of_states": 1.4, "harmonic_mean": 0.51}}}, "notes_on_the_results": {"notes_with_values_in_HSE06_unless_they_name_another_method": ["In HSE06 the carrier changes its orbital on the defect between the minima. The curves keep to one orbital, so barriers beyond that change are less sure."]}, "run_times": ["HSE06 relaxation and search for lower electronic states in our DFT code, 3 runs (155 atoms): 19 to 21 s each on one H100.", "HSE06 in our DFT code: both charges' relaxations, the points of both curves, and the searches for lower electronic states (155 atoms): 190 s on one H100.", "HSE06 relaxation of the perfect supercell, and band edges in the primitive cell, in our DFT code (156 atoms): 19 s on one H200.", "HSE06 electron–phonon couplings with the band edges in our DFT code (155 atoms): 124 s on one H100.", "DD-r²SCAN in our DFT code: both charges' relaxations, the points of both curves, and the searches for lower electronic states (155 atoms): 218 s on one H100.", "DD-r²SCAN relaxation of the perfect supercell, and band edges in the primitive cell, in our DFT code (156 atoms): 17 s on one H200.", "HISS in our DFT code: both charges' relaxations, the points of both curves, and the searches for lower electronic states (155 atoms): 244 s on one H100.", "HISS relaxation of the perfect supercell, and band edges in the primitive cell, in our DFT code (156 atoms): 28 s on one H200.", "r²SCAN in our DFT code: both charges' relaxations, the points of both curves, and the searches for lower electronic states (155 atoms): 920 s on 32 vCPUs (AMD EPYC 9755).", "r²SCAN relaxation of the perfect supercell, and band edges in the primitive cell, in our DFT code (156 atoms): 12 s on one H200."]}